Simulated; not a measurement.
{"formula": "Lu2Ti2O7", "space_group": "C2/m", "property": "quasiparticle band gap", "method": {"name": "G₀W₀ from r²SCAN with the DFT code's correction for the incomplete basis and the self-energy's off-diagonal terms, without phonons or spin–orbit coupling, but for the values that name the coupling", "program": "The DFT code, with the basis correction and the off-diagonal terms from", "known_error": "In our tests on 28 compounds of Ti, V or Cr, G₀W₀ from r²SCAN with the basis correction and the self-energy's diagonal alone missed 9 measured band gaps by 0.3 eV on average (by 6% in the median) and by 0.9 at worst, and was too wide in 7 and too narrow in 2. It lay from 0.27 eV below to 2.61 eV above the 19 measured optical gaps, which excitons can lower, and differed from them by 32% in the median. Spin–orbit coupling was included in 24 of those tests. This record also has the off-diagonal terms, which usually narrow the gaps of Lu's oxides. With them, we have no test against measurement on like compounds."}, "notes": ["For the gap with spin–orbit coupling, each band edge is moved as the coupling moves it in r²SCAN.", "r²SCAN puts lutetium's filled 4f level too high, so the change that the coupling makes there may be far too large.", "Excitons absorb light below this gap: by some tens of meV in a covalent semiconductor, by up to several tenths of an eV in an oxide, and by 1 to 4 eV where molecular ions or separate groups, such as NO₂⁻ or VO₄³⁻, hold them.", "Coordinates of k are in the reciprocal axes of the conventional cell."], "caution": "Some of these results are doubtful; see the notes after them.", "values": {"band_gap_eV": 6.1, "gap_type": "indirect, but nearly direct", "valence_top_at": "zone-boundary point k = (0, 1, 0)", "conduction_bottom_at": "near k = (0.4, 0, −0.17)", "least_direct_gap_eV": 6.12, "least_direct_gap_at": "zone-boundary point k = (0, 1, 0)", "numerical_error_eV": 0.26, "quasiparticle_weight_at_valence_top": 0.76, "quasiparticle_weight_at_conduction_bottom": 0.75, "gap_between_the_same_states_in_r²SCAN_eV": 4.18, "gap_between_the_same_states_with_bare_exchange_eV": null, "band_gap_with_spin_orbit_eV": 6.0, "valence_top_with_spin_orbit_at": "zone-boundary point k = (0, 1, 0.5)", "least_direct_gap_with_spin_orbit_eV": 6.02}, "structure": {"cell": {"a": 6.604, "b": 9.221, "c": 5.217, "beta": 100.91}, "sites": [["Lu", "4g", 0, 0.3115, 0], ["Ti", "4i", 0.2488, 0, 0.3995], ["O", "2c", 0, 0, 0.5], ["O", "4i", 0.4271, 0, 0.7246], ["O", "8j", 0.2315, 0.1658, 0.2053]], "relaxed_in": "r²SCAN", "starting_structure": "a calculated one from the Alexandria database"}, "ground_state": {"method": "r²SCAN", "program": "dft", "energy_above_hull_meV_per_atom": 21, "band_gap_eV": 4.13, "magnetic_order": "none"}, "notes_on_the_results": {"notes": ["Other k-points, in another valley or along a flat band, lie so near an edge in energy that whether the gap is direct is too close to tell. Taken at face value, the valence band is 0.02 eV lower at the zone-boundary point k = (0, 1, 0.5) than at the zone-boundary point k = (0, 1, 0), and the conduction band is 0.02 eV higher at the zone-boundary point k = (0, 1, 0) than at a point near k = (0.4, 0, −0.17).", "In r²SCAN the valence-band top is at the zone-boundary point k = (0, 1, 0.5), where G₀W₀'s band is too near its own top to tell which is higher.", "On 36 k-points, with the screening and the empty bands cut off at 100 eV, G₀W₀'s gap is an unconverged 6.52 eV between the two states that form the edges with the basis correction, but before the bands mix. Extrapolating the mesh, from 24 and 36 points, changes that by −0.01 eV. The DFT code's own correction for the incomplete basis, taken from two further runs on that finer mesh, one without it and one with it and with the program's own choice of bands and screening cutoff, changes it by −0.14 eV. The self-energy's off-diagonal terms, which let the bands mix, are from one more run on that mesh, and change the gap by −0.26 eV. An edge lies between the mesh's points, where the correction is interpolated. The numerical error is about ±0.26 eV, mostly from the basis. The basis's share of that error isn't measured for this crystal, but is taken as 40% of the correction, and at least 0.25 eV. That of the mixing isn't estimated, and is left out.", "An edge lies at a k-point that only the coarser mesh has, so the gap with bare exchange isn't given.", "Where r²SCAN mixes Lu's filled 4f levels into the valence top, the off-diagonal terms can undo part of that and raise the top, though no second code has checked by how much.", "The weights Z, the gaps between the same states and any remark on the bands' order are for the states before they mix.", "The compact d and f levels of Lu and Ti converge very slowly with the basis in GW, so where they form a band edge, the gap rests on the DFT code's correction for that basis, and may be off by a few tenths of an eV. Its accuracy isn't established for Lu and Ti, where the error may be larger.", "The quasiparticle equation is linearised, but for the off-diagonal terms' effect, which is the difference between its roots with and without them. The weights Z are from the runs without the basis correction.", "The DFT code gives the quasiparticle levels and their correction for the basis, and our own scripts extrapolate them in k-points and interpolate them onto a denser mesh of k-points.", "The remaining notes are on the crystal's structure and ground state.", "The crystal lies 21 meV per atom above another structure of this formula, one built by analogy with a form of Tb₂Ti₂O₇, in space group P2_1."]}, "run_times": {"this_property": ["G₀W₀@r²SCAN quasiparticle energies with their ground state (11 atoms, 24 k-points, 412 bands, 100 eV screening cutoff): 37 s on 4 vCPUs (AMD EPYC).", "G₀W₀@r²SCAN quasiparticle energies with their ground state (11 atoms, 36 k-points, 412 bands, 100 eV screening cutoff): 24 s on 16 vCPUs (AMD EPYC).", "r²SCAN single point with band energies, 2 runs (11 atoms, 64 k-points): 8 s (bands at 2 k-points) and 9 s (bands at 18 k-points) on 4 vCPUs (AMD EPYC).", "G₀W₀@r²SCAN quasiparticle energies without the basis correction, with their ground state (11 atoms, 36 k-points, 412 bands, 100 eV screening cutoff): 74 s on 4 vCPUs (Intel Xeon).", "G₀W₀@r²SCAN quasiparticle energies with the basis correction, with their ground state (11 atoms, 36 k-points, 313 bands, 101 eV screening cutoff): 75 s on 4 vCPUs (Intel Xeon).", "G₀W₀@r²SCAN quasiparticle energies with the basis correction and off-diagonal terms, with their ground state (11 atoms, 36 k-points, 313 bands, 101 eV screening cutoff): 2.5 min on 4 vCPUs (Intel Xeon).", "r²SCAN+SOC single point with band energies (11 atoms, 64 k-points, with a search for the band edges over many further k-points): 14 s on 16 vCPUs (AMD EPYC).", "Together these used 34 vCPU-minutes."]}}